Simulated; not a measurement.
{"material": "amorphous Si₆₃Al₃₇ oxynitride with 19% N", "nominal_atomic_percent": {"Al": 13.92, "N": 11.85, "O": 50.52, "Si": 23.71}, "how_its_cells_were_made": "The learned potential PET-MAD-S 1.6 cooled 6 melts of about 101 atoms (starting temperature 3600 to 4100 K) at 80 to 91 K/ps, with its pressure corrected to DFT's, to 45% of their starting temperature, and then to 300 K in a few ps. VASP, in r²SCAN+rVV10 without spin, then relaxed each glass's atoms and volume at 0 K. Springs kept the hot anions from pairing. So fast a quench leaves more disorder than a real glass has, and the composition may really crystallise or unmix.", "cell": "Number 1 of 6. One cell's values scatter about the glass's.", "atoms_in_the_cell": {"Al": 14, "N": 12, "O": 51, "Si": 24}, "structure": {"method": "A learned potential's quench, last relaxed in r²SCAN+rVV10 by our DFT code.", "cubic_cell_side_angstrom": 10.765, "positions_angstrom": {"Al": [[3.14, 2.99, 5.93], [0.86, 10.01, 5.83], [4.82, 5.34, 5.12], [6.82, 2.58, 8.86], [7.27, 1.2, 6.06], [7.21, 5.99, 10.32], [1.91, 8.75, 3.06], [1.89, 1.94, 8.84], [10.63, 2.02, 2.23], [2.21, 0.3, 0.73], [9.38, 8.75, 4.12], [0.43, 3.94, 7.32], [6.7, 10.08, 3.53], [9.52, 1.31, 8.68]], "N": [[10.38, 8.71, 5.63], [6.47, 6.59, 8.71], [8.84, 2.16, 2.69], [8.31, 4.8, 4.18], [1.62, 0.41, 9.79], [6.48, 0.8, 2.52], [9.55, 8.69, 0.59], [3.98, 0.64, 0.74], [3.35, 7.59, 2.9], [10.25, 3.49, 5.81], [9.04, 6.21, 10.07], [0.31, 2.12, 7.85]], "O": [[5.27, 2.17, 9.53], [3.52, 6.28, 5.81], [7.27, 2.4, 4.88], [5.72, 6.39, 3.88], [4.44, 5.23, 1.99], [5.84, 8.82, 2.78], [0.91, 6.76, 10.3], [3.99, 10.65, 8.71], [8.84, 1.26, 6.89], [2.65, 6.37, 8.41], [10.24, 0.33, 1.61], [2.02, 10.12, 4.24], [4.42, 0.09, 6.24], [3.35, 2.06, 7.48], [4.8, 2.77, 1.31], [6.72, 10.34, 5.32], [3.44, 6.75, 0.2], [4.63, 4.86, 7.6], [2.17, 4.27, 6.83], [6.54, 3.83, 2.72], [7.95, 0.07, 0.57], [6.29, 4.57, 0.1], [0.26, 5.28, 3.98], [6.46, 5.76, 6.0], [4.75, 8.55, 5.06], [6.17, 1.4, 7.46], [8.06, 7.57, 4.32], [1.81, 10.03, 7.27], [10.61, 7.44, 8.1], [10.01, 6.26, 1.87], [4.41, 3.71, 5.05], [2.58, 8.68, 9.5], [0.22, 3.66, 1.85], [9.67, 6.08, 6.12], [2.2, 2.0, 4.89], [1.63, 1.29, 2.36], [5.87, 8.93, 7.44], [0.04, 8.69, 2.99], [7.47, 6.86, 1.12], [2.8, 2.84, 10.09], [7.05, 4.02, 7.95], [7.43, 8.94, 9.57], [8.46, 10.09, 3.23], [8.24, 8.02, 7.16], [0.02, 0.71, 5.31], [1.57, 9.51, 1.4], [9.55, 10.45, 9.22], [1.82, 5.68, 1.96], [0.14, 4.87, 8.67], [4.02, 0.86, 3.39], [8.33, 2.18, 9.51]], "Si": [[4.93, 1.12, 2.06], [10.28, 1.88, 6.27], [3.26, 6.3, 1.74], [9.05, 7.01, 0.8], [9.77, 7.61, 6.74], [5.4, 9.6, 6.07], [4.88, 7.87, 3.59], [6.21, 5.33, 7.65], [9.82, 4.9, 5.0], [0.35, 5.17, 2.36], [7.33, 6.16, 4.54], [4.56, 0.95, 7.65], [7.04, 8.11, 8.24], [4.12, 2.1, 10.63], [2.41, 10.08, 8.77], [2.39, 7.14, 9.8], [8.62, 9.76, 10.32], [5.61, 4.24, 1.5], [3.2, 5.54, 7.2], [10.49, 6.28, 9.26], [8.17, 0.69, 2.06], [10.65, 9.51, 1.54], [7.78, 3.21, 3.59], [2.45, 0.93, 3.76]]}}, "density": {"method": "The volume that VASP's r²SCAN+rVV10 gave after the learned potential's quench.", "known_error": "It was 4% from the measured density (root mean square) in 45 oxide glasses and dense films.", "g_per_cm3": 2.71}, "thermal_conductivity": {"method": "Calculated by the harmonic theory of Allen and Feldman, in r²SCAN+rVV10 without spin, by our plane-wave PAW DFT code. That relaxed the cell's atoms again at its volume, to 0.003 eV/Å, and found its force constants by perturbation theory, at 500 eV and Γ. They were interpolated to 4×4×4 wavevectors, with the long-ranged forces of the Born charges. A mode's diffusivity sums its couplings to the others by the heat flux, and we gave that sum's delta function a Gaussian's standard deviation of 1.5 meV, which is four spacings of the lower half of the modes. The modes have Bose–Einstein statistics, and the structure is frozen at every temperature. Anharmonicity, the long free paths of sound waves, any electrons' heat and a film's interfaces are left out.", "known_error": "It usually reads low, and it failed its check on films. For about 55 bulk oxide glasses at room temperature, it gave a median 0.8 of the measured value, and 0.65 to 1.1 for eight in ten. About a quarter of those were measured as diffusivities, which we multiplied by our own heat capacities. For 19 oxide and nitride films the median was 0.8 too, but that range was 0.5 to 1.6, and it predicted the changes between one laboratory's films no better than assuming none. In–Zn and In–Ga–Zn oxides read 0.45 to 0.75, and no oxide of Hf or Zr could be checked. Other temperatures are nearly unchecked, and the cold values can be much lower still, as Si₃N₄'s was at 100 K.", "at_300_k_w_per_m_k": 1.14, "along_x_y_and_z_at_300_k_w_per_m_k": [1.18, 1.19, 1.06], "by_temperature_w_per_m_k": {"100 K": 0.495, "150 K": 0.741, "200 K": 0.919, "250 K": 1.05, "300 K": 1.14, "400 K": 1.27, "500 K": 1.35, "600 K": 1.4}}, "dielectric_response": {"method": "Perturbation theory in r²SCAN+rVV10 by our DFT code, on a shifted 2×2×2 mesh, with the ions' part from the harmonic modes at Γ. One soft mode can dominate that part in a cell.", "known_error": "These weren't themselves checked against measurements. In 356 oxide cells both constants were a median 2% above those of a method in VASP, whose static constant erred by about 25% against measured oxides. That one was 1.6 to 1.8 times too high for five of nine films with much La or Zr, and only 0.4 to 0.6 of the four highest measured constants, those of Nb₂O₅, SrTa₂O₆, LaLuO₃ and a bismuth borate.", "electronic_dielectric_constant": 2.73, "static_dielectric_constant": 6.68, "mean_born_charges_e": {"Al": 2.68, "N": -2.08, "O": -1.78, "Si": 3.26}}, "run_times": ["r²SCAN+rVV10 relaxation, perturbation theory with a field and Allen–Feldman sums in our DFT code (101 atoms): 331 s on 16 vCPUs (AMD EPYC)."]}